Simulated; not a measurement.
{"material": "amorphous In₁₅Se₇₇Te₈", "nominal_atomic_percent": {"In": 15.0, "Se": 77.0, "Te": 8.0}, "how_its_cells_were_made": "A learned potential (a NEP) cooled 6 melts of about 100 atoms (starting temperature 1200 K) at 0.7 K/ps, under 0.3 GPa, and another, PET-MAD, annealed them. VASP, in r²SCAN+rVV10 without spin, then relaxed each glass's atoms and volume at 0 K. The melts were cooled under a load, which was chosen to bring six trial glasses near their measured densities. So fast a quench leaves more disorder than a real glass has, and the composition may really crystallise or unmix.", "cell": "Number 6 of 6. One cell's values scatter about the glass's.", "atoms_in_the_cell": {"In": 16, "Se": 79, "Te": 8}, "structure": {"method": "A learned potential's quench, last relaxed in r²SCAN+rVV10 by our DFT code.", "cubic_cell_side_angstrom": 14.571, "positions_angstrom": {"In": [[6.78, 7.63, 13.59], [11.76, 13.79, 10.26], [2.04, 2.85, 0.33], [3.63, 9.14, 4.4], [14.38, 14.36, 13.06], [10.55, 2.16, 12.52], [0.15, 10.89, 11.79], [4.29, 9.68, 0.69], [6.91, 2.2, 13.83], [1.21, 4.07, 3.69], [4.82, 12.69, 3.09], [13.43, 1.8, 1.5], [3.94, 2.21, 11.74], [4.57, 6.2, 2.01], [4.2, 13.08, 13.32], [7.57, 0.86, 10.59]], "Se": [[14.13, 11.63, 3.19], [12.62, 12.41, 12.39], [5.31, 0.17, 4.75], [9.59, 11.08, 12.2], [9.61, 0.21, 3.68], [9.55, 5.01, 5.22], [11.61, 2.28, 7.06], [9.51, 12.04, 10.04], [6.33, 11.32, 9.2], [3.15, 11.99, 1.11], [3.13, 3.56, 6.27], [9.04, 8.36, 5.82], [7.08, 9.18, 8.45], [13.19, 1.09, 4.1], [10.0, 14.13, 5.96], [8.76, 4.02, 7.21], [6.35, 11.59, 14.0], [14.12, 7.46, 3.23], [5.12, 5.36, 14.1], [10.25, 1.38, 10.0], [0.61, 6.23, 4.94], [1.86, 12.9, 12.0], [10.37, 8.06, 9.26], [0.24, 12.81, 8.53], [8.97, 4.22, 13.12], [6.37, 8.32, 1.52], [11.65, 2.94, 4.82], [14.36, 4.18, 1.39], [9.5, 7.72, 0.36], [5.99, 7.58, 9.8], [3.4, 6.5, 12.9], [7.34, 10.25, 12.31], [3.9, 7.49, 6.39], [0.98, 6.6, 10.64], [0.69, 3.56, 9.14], [13.86, 1.14, 10.75], [1.98, 3.71, 12.48], [7.58, 6.69, 11.26], [6.36, 3.14, 11.33], [1.93, 5.49, 8.7], [1.92, 10.73, 5.78], [6.91, 0.84, 7.98], [3.16, 9.98, 9.15], [10.71, 10.41, 2.52], [3.46, 3.67, 2.38], [12.99, 9.32, 6.15], [8.6, 13.02, 2.48], [13.61, 7.61, 9.82], [4.3, 8.75, 12.78], [3.72, 0.39, 9.92], [11.73, 4.94, 10.26], [0.74, 1.79, 4.9], [8.07, 13.55, 7.17], [12.54, 8.65, 13.09], [2.26, 12.86, 4.68], [0.64, 0.54, 8.89], [11.91, 6.69, 3.28], [2.66, 8.07, 2.2], [4.4, 1.06, 14.1], [5.44, 13.68, 10.89], [12.65, 3.93, 12.09], [11.95, 0.73, 14.3], [5.76, 10.59, 4.23], [9.39, 10.11, 0.59], [6.61, 4.86, 7.5], [9.21, 3.04, 1.96], [10.64, 7.4, 12.84], [8.51, 0.3, 13.07], [12.58, 13.12, 7.86], [12.52, 11.27, 4.83], [9.51, 10.57, 6.22], [1.0, 0.41, 0.8], [10.22, 4.64, 0.51], [5.82, 6.11, 4.31], [0.96, 9.66, 13.97], [6.92, 3.35, 1.61], [14.3, 9.88, 9.45], [2.13, 8.48, 7.62], [6.63, 14.03, 1.7]], "Te": [[4.5, 11.15, 7.33], [11.09, 10.22, 8.5], [13.0, 10.28, 1.27], [0.11, 7.28, 13.71], [3.67, 14.1, 6.5], [11.33, 7.12, 5.77], [5.41, 3.8, 5.4], [13.03, 4.27, 8.03]]}}, "density": {"method": "The volume that VASP's r²SCAN+rVV10 gave after the learned potential's quench.", "known_error": "It was about 4% under the measured density in 32 chalcogenide glasses and films.", "g_per_cm3": 4.88}, "thermal_conductivity": {"method": "Calculated by the harmonic theory of Allen and Feldman, in r²SCAN+rVV10 without spin, by our plane-wave PAW DFT code. That relaxed the cell's atoms again at its volume, to 0.003 eV/Å, and found its force constants by perturbation theory, at 300 eV and Γ. They were interpolated to 4×4×4 wavevectors, with the long-ranged forces of the Born charges. A mode's diffusivity sums its couplings to the others by the heat flux, and we gave that sum's delta function a Gaussian's standard deviation of 0.35 meV, which is four spacings of the lower half of the modes. The modes have Bose–Einstein statistics, and the structure is frozen at every temperature. Anharmonicity, the long free paths of sound waves, any electrons' heat and a film's interfaces are left out.", "known_error": "It usually reads low, and it failed its check on changes. For about 35 chalcogenide glasses and films at room temperature, it gave a median of about 0.75 of the measured value, and 0.6 to 1.15 for eight in ten. Most bulk selenides read about 0.7, as did Ge₂Sb₂Te₅, the best-measured film, while one laboratory's films and two Te-rich glasses mostly read high. It followed the changes among bulk Ge–Ga–Se glasses, but among like tellurides it did worse than assuming none. Other temperatures are unchecked, and many such glasses soften or crystallise below 600 K.", "at_300_k_w_per_m_k": 0.143, "along_x_y_and_z_at_300_k_w_per_m_k": [0.148, 0.143, 0.138], "by_temperature_w_per_m_k": {"100 K": 0.131, "150 K": 0.138, "200 K": 0.141, "250 K": 0.142, "300 K": 0.143, "400 K": 0.144, "500 K": 0.144, "600 K": 0.144}}, "dielectric_response": {"method": "Perturbation theory in r²SCAN+rVV10 by our DFT code, on one shifted k-point, with the ions' part from the harmonic modes at Γ. One soft mode can dominate that part in a cell.", "known_error": "These weren't checked against measurements, and defect levels in a quenched cell's gap can inflate them. In 99 chalcogenide cells the electronic constant was a median 6% above that of a method in VASP, and the static one 9%. In this cell, the program warned that the k-points may be too few for this response.", "electronic_dielectric_constant": 9.46, "static_dielectric_constant": 16.7, "mean_born_charges_e": {"In": 3.05, "Se": -0.82, "Te": 2.01}}, "run_times": ["r²SCAN+rVV10 relaxation, perturbation theory with a field and Allen–Feldman sums in our DFT code (103 atoms): 1,165 s on 16 vCPUs (AMD EPYC)."]}